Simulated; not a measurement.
{"formula": "CaScAlSiO6", "space_group": "P2_1/c", "property": "lattice thermal conductivity", "of": {"temperature_K": 600}, "method": {"name": "the phonons' Boltzmann equation with three-phonon, four-phonon and isotope scattering, and wave-like tunnelling between branches, on forces from r²SCAN", "program": "The DFT code, phono3py 4.13 and FourPhonon 1.3, with our own scripts for the force constants", "known_error": "In our test of r²SCAN near 300 K on 44 crystals that are bonded in three dimensions, it lay typically 13% above single crystals' measured values and 50% above polycrystals', and one in ten was off by a factor of 2."}, "notes": ["The crystal is taken as perfectly ordered, and any mixing of its elements on one kind of site, as in a solid solution, would usually lower the conductivity, and greatly if their masses differ widely.", "The conductivity is a mean over directions, for the perfect lattice as it is at 0 K, whether or not that survives to this temperature.", "The force constants were fitted to the forces in 70 randomly displaced supercells, with Born charges found by perturbation theory with r²SCAN.", "The strongest bonds set the cubic forces' share, which says little of a loosely held atom.", "The carriers' medians are weighted by the heat that each mode carries, and that of the free path needn't be the product of the other two. These medians follow whichever modes still carry the heat, so more scattering can raise them.", "Branches are counted from the lowest at each wavevector.", "The phonons' mesh has 105 wavevectors, and a listed mode's share of the heat is that of all its equivalent wavevectors together. The modes nearest Γ also stand for the longer waves that the mesh misses, so their shares, and those of the lowest frequencies, depend on the mesh.", "Tunnelling between branches is in the conductivity, and is left out of the shares of the heat and of the medians.", "An element's sites are numbered in the order in which the structure lists them.", "Wavevectors q are in the reciprocal axes of the conventional cell.", "The remaining notes are on the crystal's structure and ground state.", "The gap in r²SCAN is typically 20 to 30% too narrow, by our tests."], "values": {"conductivity_W_per_m_K": 3.2, "conductivity_by_axis_W_per_m_K": {"a": 3.9, "b": 2.9, "c": 3.0}, "principal_conductivities_W_per_m_K": [2.7, 2.9, 4.0], "isotopically_pure_conductivity_W_per_m_K": 3.2, "conductivity_in_100_nm_grains_W_per_m_K": 2.9, "conductivity_by_axis_within_one_100_nm_grain_W_per_m_K": {"a": 3.6, "b": 2.5, "c": 2.7}, "frequency_below_which_heat_is_carried_in_100_nm_grains_cm-1": {"50%": 97, "90%": 346}, "percent_of_heat_by_the_lowest_three_branches_in_100_nm_grains": 51, "lattice_thermal_diffusivity_mm2_per_s": 1.0, "isochoric_heat_capacity_MJ_per_m3_K": 3.15, "heat_carriers": {"median_free_path_nm": 9.0, "median_speed_km_per_s": 3.9, "median_lifetime_ps": 2.2, "percent_of_heat_capacity_that_carries_half_the_heat": 0.69}, "frequency_below_which_heat_is_carried_cm-1": {"50%": 86, "90%": 301}, "percent_of_heat_by_frequency_cm-1": {"0 to 50": 13, "50 to 100": 44, "100 to 150": 15, "150 to 200": 10, "200 to 250": 5, "250 to 300": 3, "300 to 350": 2, "350 to 400": 1, "400 to 450": 1, "450 to 500": 1, "over 500": 5}, "percent_of_heat_by_branch": {"1": 22, "2": 23, "3": 12, "4": 5, "5": 3, "6": 2, "7 to 120": 32}, "modes_that_carry_the_most_heat": [{"branch": 3, "at": "q = (0, 1/5, 0)", "equivalent_wavevectors": 2, "frequency_cm-1": 55, "speed_km_per_s": 7.3, "lifetime_ps": 7.7, "percent_of_heat": 4.3}, {"branch": 2, "at": "q = (0, 1/5, 0)", "equivalent_wavevectors": 2, "frequency_cm-1": 37, "speed_km_per_s": 4.9, "lifetime_ps": 15, "percent_of_heat": 3.8}, {"branch": 1, "at": "q = (0, 1/5, 1/3)", "equivalent_wavevectors": 4, "frequency_cm-1": 57, "speed_km_per_s": 4.0, "lifetime_ps": 8.2, "percent_of_heat": 3.7}, {"branch": 4, "at": "q = (0, 0, 1/3)", "equivalent_wavevectors": 2, "frequency_cm-1": 91, "speed_km_per_s": 7.1, "lifetime_ps": 3.2, "percent_of_heat": 3.0}, {"branch": 3, "at": "q = (1/7, 0, 0)", "equivalent_wavevectors": 2, "frequency_cm-1": 66, "speed_km_per_s": 7.6, "lifetime_ps": 3.5, "percent_of_heat": 2.8}, {"branch": 2, "at": "q = (1/7, 0, 0)", "equivalent_wavevectors": 2, "frequency_cm-1": 41, "speed_km_per_s": 5.0, "lifetime_ps": 7.4, "percent_of_heat": 2.5}, {"branch": 2, "at": "q = (1/7, 1/5, 0)", "equivalent_wavevectors": 4, "frequency_cm-1": 58, "speed_km_per_s": 4.8, "lifetime_ps": 4.8, "percent_of_heat": 2.5}, {"branch": 2, "at": "q = (1/7, 0, −1/3)", "equivalent_wavevectors": 2, "frequency_cm-1": 61, "speed_km_per_s": 4.6, "lifetime_ps": 6.5, "percent_of_heat": 2.3}], "heat_capacity_weighted_anharmonic_linewidth_percent_of_frequency": 3.3, "cubic_forces_at_classical_thermal_displacements_percent_of_harmonic": 20, "four_phonon_percent_of_heat_carrying_phonons_scattering": 15, "tunnelling_percent_of_conductivity": 32}, "structure": {"cell": {"a": 5.457, "b": 8.997, "c": 9.921, "beta": 106.01}, "sites": [["Ca", "4e", 0.2492, 0.1887, 0.4976], ["Sc", "4e", 0.2593, 0.5965, 0.5013], ["Al", "4e", 0.4447, 0.5895, 0.2109], ["Si", "4e", 0.0592, 0.5939, 0.7925], ["O", "4e", 0.0177, 0.0916, 0.8792], ["O", "4e", 0.0342, 0.7457, 0.3604], ["O", "4e", 0.1334, 0.5141, 0.1487], ["O", "4e", 0.3483, 0.5271, 0.8552], ["O", "4e", 0.4645, 0.0909, 0.1066], ["O", "4e", 0.4666, 0.7447, 0.6287]], "relaxed_in": "r²SCAN", "starting_structure": "a calculated one from the Materials Project"}, "ground_state": {"method": "r²SCAN", "program": "dft", "energy_above_hull_meV_per_atom": 11, "magnetic_order": "none"}, "notes_on_the_results": {"notes": ["The direction of the lowest principal value lies 15° from the normal to a and b.", "The conductivity would be 13% higher without four-phonon scattering, and unchanged in the relaxation-time approximation.", "Our own correction for the longest sound waves, which phono3py's mesh samples poorly, gives 12% of the conductivity.", "The grains' walls are taken to scatter every phonon. The conductivity in grains includes 1.0 W/(m K) of tunnelling, which was calculated again with the walls' scattering added to the modes' widths. The values by axis within one grain include tunnelling.", "Tunnelling isn't calculated again for the mean values without four-phonon scattering and with one isotope of each element, but is held at 1.0 W/(m K).", "By the fitted force constants, the lowest optical mode at Γ is 97 cm⁻¹, with 52% of its kinetic energy on O (20% on O3 and 18% on O4), 18% on Ca and 12% on Sc; and the lowest mode of the waves that double the cell, at q = (0, 0, 1/2), is 71 cm⁻¹, moving the atoms mostly along a, with 41% of its kinetic energy on O, 20% on Sc and 20% on Ca. A mode can be low because its atoms are heavy, so these shares needn't show which atom is held most loosely.", "A separate calculation of its harmonic spectrum, by frozen waves, found no imaginary mode at its own wavevectors."]}, "run_times": {"this_property": ["Drawing of randomly displaced supercells: 6 s on 4 vCPUs (Intel Xeon).", "r²SCAN single point, 74 runs: from 10 s (120 atoms, 2 k-points) to 2.7 min (200 atoms, 2 k-points) on 16 vCPUs (Intel Xeon), summing to 42 min.", "r²SCAN DFPT permittivity and Born charges with their ground state (40 atoms, 24 k-points, further k-points of its own for the field's response): 42 s on 4 vCPUs (Intel Xeon 6975P-C).", "phono3py and FourPhonon, phonon Boltzmann transport with three-phonon scattering and randomly sampled four-phonon processes, after a fit of force constants to given forces (40 atoms, 105 three-phonon q-points): 14 min on 16 vCPUs (AMD EPYC).", "Together these used 15 vCPU-hours."]}}